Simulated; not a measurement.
{"formula": "NiPt3", "space_group": "P-6m2", "property": "magnetic ground state among collinear orders", "method": {"name": "r²SCAN", "program": "dft", "known_error": "On metals of V to Ni other than oxides and halides in our tests, it told rightly whether a magnet has a net moment or is an antiferromagnet in 82 of 96, made strong magnets' net moments 14% too large on average, and gave moments to 13 of 22 that have no magnetic order. Its competing phases and elements may have used any of our builds. Put on one zero, their energies agreed within 0.13 meV per atom in nine of ten, but about one magnetic run in fifty ended in another state."}, "notes": ["The moments are spins alone, and a site's is that within a sphere whose radius is about 0.4 of its atom's shortest bond.", "A label such as Pt1 counts that element's sites, in the structure's order.", "The values with spin–orbit coupling rest on a further run, with no atom moved and the spins started along c. All the others leave it out.", "Moments that are too large can reverse the polarisation's sign, as they do in iron.", "In our tests r²SCAN made most magnetic metals' net moments too large, a few by over half. A weak moment can be several times too large, and even a large one may not be real."], "caution": "Some of these results are doubtful; see the notes after them.", "values": {"magnetic_order": "ferromagnetic", "kind_of_order_is_decided_in_this_method": true, "net_moment_μB_per_formula_unit": 1.78, "magnetisation_T": 0.36, "site_moments_μB": {"Ni": 1.18, "Pt1": 0.14, "Pt2": [0.34, 0.19]}, "spin_polarisation_at_fermi_level_percent": -6, "with_spin_orbit": {"sizes_of_spin_moments_μB": {"Ni": 1.15, "Pt": {"from": 0.13, "to": 0.31}}, "net_spin_moment_μB_per_formula_unit": 1.7}, "without_it_on_the_same_k_points": {"sizes_of_spin_moments_μB": {"Ni": 1.18, "Pt": {"from": 0.15, "to": 0.34}}, "net_spin_moment_μB_per_formula_unit": 1.78}, "list_of_orders": [{"order": "parallel spins", "energy_meV_per_magnetic_atom": 0}, {"order": "spins opposed in none of the Ni–Ni pairs at 2.73 Å, none at 4.74 Å and all at 8.95 Å", "energy_meV_per_magnetic_atom": 4.6}, {"order": "spins opposed in 1/3 of the Ni–Ni pairs at 2.73 Å, 2/3 at 4.74 Å and none at 8.95 Å", "energy_meV_per_magnetic_atom": 47}, {"order": "spins opposed in 1/3 of the Ni–Ni pairs at 2.73 Å, 2/3 at 4.74 Å and all at 8.95 Å", "energy_meV_per_magnetic_atom": 52}]}, "structure": {"cell": {"a": 2.733, "c": 8.97}, "sites": [["Ni", "1a", 0, 0, 0], ["Pt", "1b", 0, 0, 0.5], ["Pt", "2h", "1/3", "2/3", 0.2301]], "relaxed_in": "r²SCAN", "starting_structure": "a calculated one from the Alexandria database"}, "ground_state": {"method": "r²SCAN", "program": "dft", "energy_above_hull_meV_per_atom": 80}, "notes_on_the_results": {"notes": ["By their coarse meshes of k-points, the list's energies can be several meV off.", "The polarisation is averaged over about 0.1 eV, and is negative since it favours the minority spin.", "Another structure of this formula, one built by analogy with a form of CoPt₃, in space group R-3m, lies 77 meV per atom below the crystal.", "This is the lowest state found from nine collinear starts. The list's distances and energies, per Ni, are from rougher runs with fewer k-points, on the structure relaxed from parallel spins. With the two compared states relaxed and with the full k-points, the best other state lies 7.5 meV per Ni higher. The list leaves out further states, from +57 up.", "In its magnetic order, a distortion shifts atoms by up to 0.02 Å, which is averaged out in the structure that is given.", "The search for the ground state has two passes, and its times and messages cover both. That descent is used where it ends clearly lower. The competing phases had no such descent, so a magnetic one may have a lower state too, which would raise the crystal against it. Other runs, those with parallel spins too, may have ended in higher fillings of the orbitals with no warning, so the differences between the magnetic orders can be off either way.", "The filling of the orbitals can lower the symmetry, and so split sites and k-points that would be equivalent. The space group, polarity and names of k-points here are those of the structure with any slight distortion averaged out. To within 0.01 Å, the relaxed atoms themselves have the space group P3m1."]}}